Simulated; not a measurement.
{"formula": "BN", "space_group": "R3m", "property": "effective masses", "method": {"name": "r²SCAN+rVV10 without spin–orbit coupling or phonons, as the bare bands' conductivity masses, averaged over each edge's carriers at 300 K", "program": "The DFT code and BoltzTraP2 26.3.1", "known_error": "In our tests against HSE06 with spin–orbit coupling, r²SCAN's mean masses were 8% off for the electrons of 12 semiconductors and 13% off for the holes of nine, which were mostly too light."}, "notes": ["A carrier's mass is the harmonic mean over directions.", "The distance to the next band is the least at one k-point, among the states within 0.1 eV of the edge.", "Coordinates of k are in the reciprocal axes of the conventional cell.", "The remaining notes are on the crystal's structure and ground state.", "The gap in r²SCAN+rVV10 is typically 20 to 30% too narrow, by our tests."], "structure": {"cell": {"a": 2.5, "c": 9.76}, "sites": [["B", "3a", 0, 0, 0], ["N", "3a", 0, 0, 0.333]], "relaxed_in": "r²SCAN+rVV10", "starting_structure": "a calculated one from the Materials Project"}, "values": {"electron_mass_mₑ": 0.5, "electron_masses_by_direction_mₑ": {"in the ab plane": 0.43, "along c": 0.78}, "electron_density_of_states_mass_mₑ": 1.6, "effective_density_of_conduction_states_at_300_K_per_cm3": 5.1e+19, "conduction_bottom_at": "zone-boundary point k = (0, 0.5, 1)", "distance_to_the_next_conduction_band_eV": "over 5", "hole_mass_mₑ": 0.94, "hole_masses_by_direction_mₑ": {"in the ab plane": 0.68, "along c": 4.0}, "hole_density_of_states_mass_mₑ": 6.1, "effective_density_of_valence_states_at_300_K_per_cm3": 3.8e+20, "valence_top_at": "near k = (0.31, 0.31, 0.02)", "distance_to_the_next_valence_band_eV": "over 3"}, "ground_state": {"method": "r²SCAN+rVV10", "program": "dft", "energy_above_hull_meV_per_atom": 0, "magnetic_order": "none"}, "notes_on_the_results": {"notes": ["Electrons, whose edge lies at the zone-boundary point k = (0, 0.5, 1): 0.43 mₑ in the ab plane and 0.78 along c, with a harmonic mean of 0.50. Their density-of-states mass, with all bands and valleys, is 1.60 mₑ. At the edge's own wavevector, the next band lies 5.91 eV higher. Among the states within 0.1 eV of the edge, that vertical distance falls to about 5.80 eV.", "The valence band comes within 0.02 eV of its top at a point near k = (0.31, 0.31, 0) too.", "Holes, whose edge lies at a point near k = (0.31, 0.31, 0.02): 0.68 mₑ in the ab plane and 3.99 along c, with a harmonic mean of 0.94. Their band comes within 0.02 eV of that edge at a point near k = (0.31, 0.31, 0). Their density-of-states mass, with all bands and valleys, is 6.07 mₑ. At the edge's own wavevector, the next band lies over 3 eV lower. Among the states within 0.1 eV of the edge, that vertical distance stays over 3 eV.", "The remaining notes are on the crystal's structure and ground state.", "The crystal's relaxation began in space group P1 with 2 atoms in the primitive cell, and ended within 0.03 Å of the higher symmetry of space group R3m."]}, "run_times": {"this_property": ["r²SCAN+rVV10 single point with band energies, 5 runs (2 atoms, 486 k-points): from 4 s (bands at 1 k-point) to 6 s (bands at 320 k-points) on 4 vCPUs (Intel Xeon), summing to 26 s.", "BoltzTraP2, band interpolation and Boltzmann transport (2 atoms, 2 bands, 1,022 irreducible k-points): 12 s on 4 vCPUs (AMD EPYC).", "Together these used 2.5 vCPU-minutes."]}}